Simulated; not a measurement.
{"material": "Ag(111) on Si-ended CoSi(111) (FeSi structure)", "family": "metal films on silicides and a germanide", "design": {"metal": "Ag(111)", "substrate": "CoSi(111):Si"}, "interface": "Ag(111) on Si-ended CoSi(111) (FeSi structure)", "metal_structure": "fcc", "model": "A clean film on a clean face, at 0 K. It is strained to a common cell with at least six of its atoms to a layer, and never to a smaller one or a multiple of that, even where the two lattices match, so it usually meets the face at many different sites. The work of adhesion is the work to part them, or twice the metal's surface energy if that is less. The contact angle follows from it by the Young–Dupré equation.", "method": "r²SCAN+rVV10 with PAW at 450 eV, in the DFT code. The learned potential PET-MAD searched for the face's reconstruction and the film's placing, and DFT relaxed the lowest that it found, with the ceramic's lower half held and the film's outer layers rigid. There is no dipole correction. Each material's crystal and surface energy, and an insulator's band edges, were calculated once beforehand, and aren't among this design's timed runs.", "check_against_measurements": {"summary": "No measurement of wetting was found for these crystals, so the values are unchecked. On insulating oxides and halides, the same method's changes were 0.73 J/m² off, against 0.84 for predicting none.", "properties": {}}, "known_limit": "The work to part is the strained film's, while the metal's surface energy is the unstrained one. The contact angle, the cap on the work of adhesion and any interface energy therefore mix the two, and may be biased where the strain changes the film's area by over 5%, as it does in this cell. The size of that bias wasn't calculated.", "warnings": ["This face's ending names its highest atoms, or an ionic crystal's highest cation, which needn't make up its whole outer plane."], "work_of_adhesion_J_per_m2": 2.42, "work_to_part_J_per_m2": 2.42, "work_to_part_before_sides_relax_J_per_m2": 2.66, "work_to_part_by_PET_MAD_J_per_m2": 1.88, "given_back_as_sides_relax_J_per_m2": {"film": 0.18, "ceramic": 0.06}, "contact_angle_degrees": 18, "metal_surface_energy_J_per_m2": 1.24, "ceramic_surface_energy_mean_of_both_faces_J_per_m2": 2.83, "first_layer_above_highest_ceramic_atom_angstrom": 1.58, "first_layer_to_nearest_ceramic_atom": {"Ag–Co": {"least_angstrom": 2.56, "mean_angstrom": 2.75, "film_atoms": 13, "film_atoms_near_the_least": 13, "near_means_within_angstrom": 0.35}, "Ag–Si": {"least_angstrom": 2.4, "mean_angstrom": 2.73, "film_atoms": 13, "film_atoms_near_the_least": 9, "near_means_within_angstrom": 0.35}}, "in_the_top_angstrom_of_a_cell_of_the_bare_face": "1 Si and 3 Co", "area_angstrom2": 99.5, "film_principal_strains": [0.0316, 0.0316], "angle_as_laid_between_film_shortest_in_plane_bond_and_face_shortest_repeat_degrees": 16.1, "k_mesh": [3, 3, 1], "crystals": ["CoSi is indexed in P213, with a = 4.376 Å, as DFT relaxed it. It started from the Crystallography Open Database's entry 1010036, which PET-MAD relaxed first."], "structure_relaxed_by_PET_MAD": {"cell_angstrom": [[-9.282, 5.359, 0.0], [-9.282, -5.359, 0.0], [0.0, 0.0, 29.271]], "elements": ["Co", "Co", "Co", "Si", "Si", "Si", "Si", "Si", "Si", "Si", "Si", "Si", "Co", "Co", "Co", "Co", "Co", "Co", "Co", "Co", "Co", "Si", "Si", "Si", "Co", "Co", "Co", "Si", "Si", "Si", "Si", "Si", "Si", "Si", "Si", "Si", "Co", "Co", "Co", "Co", "Co", "Co", "Co", "Co", "Co", "Si", "Si", "Si", "Co", "Co", "Co", "Si", "Si", "Si", "Si", "Si", "Si", "Si", "Si", "Si", "Co", "Co", "Co", "Co", "Co", "Co", "Co", "Co", "Co", "Si", "Si", "Si", "Co", "Co", "Co", "Si", "Si", "Si", "Si", "Si", "Si", "Si", "Si", "Si", "Co", "Co", "Co", "Co", "Co", "Co", "Co", "Co", "Co", "Si", "Si", "Si", "Ag", "Ag", "Ag", "Ag", "Ag", "Ag", "Ag", "Ag", "Ag", "Ag", "Ag", "Ag", "Ag", "Ag", "Ag", "Ag", "Ag", "Ag", "Ag", "Ag", "Ag", "Ag", "Ag", "Ag", "Ag", "Ag", "Ag", "Ag", "Ag", "Ag", "Ag", "Ag", "Ag", "Ag", "Ag", "Ag", "Ag", "Ag", "Ag", "Ag", "Ag", "Ag", "Ag", "Ag", "Ag", "Ag", "Ag", "Ag", "Ag", "Ag", "Ag", "Ag"], "positions_angstrom": [[-6.189, 3.572, 5.5], [-9.283, -1.788, 5.5], [-12.378, 3.572, 5.5], [-8.672, 0.265, 5.999], [-2.484, 0.265, 5.999], [-14.86, 0.265, 5.999], [-8.272, 3.075, 5.998], [-11.366, -2.284, 5.998], [-5.178, -2.284, 5.998], [-10.906, 2.016, 5.998], [-4.717, 2.016, 5.998], [-7.812, -3.343, 5.998], [-6.884, 1.392, 6.777], [-9.978, -3.967, 6.777], [-13.072, 1.392, 6.777], [-13.237, -1.299, 6.777], [-7.048, -1.299, 6.777], [-10.142, 4.06, 6.777], [-17.011, -0.096, 6.778], [-10.823, -0.096, 6.778], [-4.635, -0.096, 6.778], [-6.189, 3.572, 7.635], [-9.283, -1.787, 7.635], [-12.377, 3.572, 7.635], [-9.283, 1.786, 7.872], [-3.095, 1.786, 7.872], [-15.471, 1.786, 7.872], [-8.702, 3.917, 8.521], [-11.796, -1.442, 8.521], [-5.608, -1.442, 8.521], [-11.419, 1.223, 8.521], [-5.231, 1.223, 8.521], [-8.325, -4.136, 8.521], [-7.727, 0.217, 8.521], [-1.539, 0.217, 8.521], [-13.915, 0.217, 8.521], [-16.118, -0.372, 9.318], [-9.93, -0.372, 9.318], [-3.742, -0.372, 9.318], [-7.09, 2.304, 9.318], [-10.184, -3.055, 9.318], [-13.278, 2.304, 9.318], [-13.921, -1.934, 9.318], [-7.733, -1.934, 9.318], [-10.827, 3.426, 9.318], [-9.282, 1.786, 10.128], [-3.094, 1.786, 10.128], [-6.188, -3.573, 10.128], [-12.376, 0.0, 10.363], [-6.188, 0.0, 10.363], [0.0, 0.0, 10.363], [-5.61, 2.105, 11.086], [-8.699, -3.244, 11.084], [-11.802, 2.11, 11.08], [-14.489, -0.558, 11.084], [-8.297, -0.553, 11.089], [-2.121, -0.552, 11.084], [-7.742, 3.798, 11.085], [-10.835, -1.552, 11.084], [-4.655, -1.552, 11.087], [-9.95, 3.176, 11.814], [-13.04, -2.182, 11.841], [-6.846, -2.173, 11.859], [-10.153, 0.516, 11.839], [-3.979, 0.518, 11.854], [-16.34, 0.514, 11.816], [-7.738, 1.655, 11.858], [-10.837, -3.69, 11.815], [-13.933, 1.666, 11.841], [-12.371, 0.002, 12.652], [-6.185, 0.003, 12.703], [-9.278, -5.359, 12.607], [-15.465, -1.791, 12.839], [-9.275, -1.778, 12.84], [-3.101, -1.786, 12.833], [-8.696, 0.339, 13.698], [-2.524, 0.345, 13.705], [-14.901, 0.357, 13.675], [-8.31, 3.005, 13.722], [-11.412, -2.362, 13.68], [-5.22, -2.343, 13.707], [-10.808, 2.013, 13.675], [-4.638, 2.012, 13.707], [-7.723, -3.339, 13.722], [-6.827, 1.457, 14.359], [-9.907, -3.942, 14.228], [-13.021, 1.418, 14.298], [-13.272, -1.264, 14.293], [-7.119, -1.275, 14.357], [-10.202, 4.109, 14.221], [-17.02, -0.166, 14.235], [-10.817, -0.144, 14.294], [-4.605, -0.167, 14.353], [-15.441, -1.661, 15.096], [-9.377, -1.832, 15.102], [-3.01, -1.843, 15.086], [-22.934, 2.291, 16.511], [-19.504, 1.402, 16.795], [-16.824, 0.249, 16.782], [-23.248, 5.238, 16.651], [-20.666, 4.054, 16.668], [-24.692, 0.035, 16.68], [-21.804, -0.237, 16.886], [-19.158, -1.472, 16.761], [-25.909, 2.659, 16.923], [-17.1, 3.066, 16.911], [-23.645, -2.64, 16.525], [-30.183, 1.546, 16.643], [-27.533, 0.435, 16.481], [-23.797, 3.43, 19.019], [-20.972, 2.505, 19.02], [-17.983, 1.672, 19.162], [-15.129, 0.963, 19.011], [-21.591, 5.416, 19.084], [-25.932, 1.135, 19.14], [-23.097, 0.581, 19.124], [-20.144, -0.317, 19.151], [-26.624, 4.169, 19.161], [-28.066, -0.866, 19.015], [-25.002, -1.594, 19.133], [-22.183, -2.405, 19.013], [-28.65, 2.046, 18.99], [-24.915, 4.586, 21.418], [-22.059, 3.762, 21.418], [-19.203, 2.937, 21.418], [-16.347, 2.113, 21.418], [-13.491, 1.288, 21.418], [-27.057, 2.525, 21.418], [-24.201, 1.7, 21.418], [-21.345, 0.876, 21.418], [-18.489, 0.052, 21.418], [-29.199, 0.464, 21.418], [-26.343, -0.361, 21.418], [-23.487, -1.185, 21.418], [-20.631, -2.01, 21.418], [-22.535, 2.113, 23.771], [-19.679, 1.288, 23.771], [-16.823, 0.464, 23.771], [-23.249, 4.998, 23.771], [-20.393, 4.174, 23.771], [-24.677, 0.052, 23.771], [-21.821, -0.773, 23.771], [-18.965, -1.597, 23.771], [-25.391, 2.937, 23.771], [-17.537, 3.349, 23.771], [-23.963, -2.834, 23.771], [-30.389, 1.7, 23.771], [-27.533, 0.876, 23.771]]}, "structure_relaxed_by_DFT": {"cell_angstrom": [[-9.282, 5.359, 0.0], [-9.282, -5.359, 0.0], [0.0, 0.0, 29.271]], "elements": ["Co", "Co", "Co", "Si", "Si", "Si", "Si", "Si", "Si", "Si", "Si", "Si", "Co", "Co", "Co", "Co", "Co", "Co", "Co", "Co", "Co", "Si", "Si", "Si", "Co", "Co", "Co", "Si", "Si", "Si", "Si", "Si", "Si", "Si", "Si", "Si", "Co", "Co", "Co", "Co", "Co", "Co", "Co", "Co", "Co", "Si", "Si", "Si", "Co", "Co", "Co", "Si", "Si", "Si", "Si", "Si", "Si", "Si", "Si", "Si", "Co", "Co", "Co", "Co", "Co", "Co", "Co", "Co", "Co", "Si", "Si", "Si", "Co", "Co", "Co", "Si", "Si", "Si", "Si", "Si", "Si", "Si", "Si", "Si", "Co", "Co", "Co", "Co", "Co", "Co", "Co", "Co", "Co", "Si", "Si", "Si", "Ag", "Ag", "Ag", "Ag", "Ag", "Ag", "Ag", "Ag", "Ag", "Ag", "Ag", "Ag", "Ag", "Ag", "Ag", "Ag", "Ag", "Ag", "Ag", "Ag", "Ag", "Ag", "Ag", "Ag", "Ag", "Ag", "Ag", "Ag", "Ag", "Ag", "Ag", "Ag", "Ag", "Ag", "Ag", "Ag", "Ag", "Ag", "Ag", "Ag", "Ag", "Ag", "Ag", "Ag", "Ag", "Ag", "Ag", "Ag", "Ag", "Ag", "Ag", "Ag"], "positions_angstrom": [[-6.189, 3.572, 5.5], [-9.283, -1.788, 5.5], [-12.378, 3.572, 5.5], [-8.672, 0.265, 5.999], [-2.484, 0.265, 5.999], [-14.86, 0.265, 5.999], [-8.272, 3.075, 5.998], [-11.366, -2.284, 5.998], [-5.178, -2.284, 5.998], [-10.906, 2.016, 5.998], [-4.717, 2.016, 5.998], [-7.812, -3.343, 5.998], [-6.884, 1.392, 6.777], [-9.978, -3.967, 6.777], [-13.072, 1.392, 6.777], [-13.237, -1.299, 6.777], [-7.048, -1.299, 6.777], [-10.142, 4.06, 6.777], [-17.011, -0.096, 6.778], [-10.823, -0.096, 6.778], [-4.635, -0.096, 6.778], [-6.189, 3.572, 7.635], [-9.283, -1.787, 7.635], [-12.377, 3.572, 7.635], [-9.283, 1.786, 7.872], [-3.095, 1.786, 7.872], [-15.471, 1.786, 7.872], [-8.702, 3.917, 8.521], [-11.796, -1.442, 8.521], [-5.608, -1.442, 8.521], [-11.419, 1.223, 8.521], [-5.231, 1.223, 8.521], [-8.325, -4.136, 8.521], [-7.727, 0.217, 8.521], [-1.539, 0.217, 8.521], [-13.915, 0.217, 8.521], [-16.118, -0.372, 9.318], [-9.93, -0.372, 9.318], [-3.742, -0.372, 9.318], [-7.09, 2.304, 9.318], [-10.184, -3.055, 9.318], [-13.278, 2.304, 9.318], [-13.921, -1.934, 9.318], [-7.733, -1.934, 9.318], [-10.827, 3.426, 9.318], [-9.282, 1.786, 10.128], [-3.094, 1.786, 10.128], [-6.188, -3.573, 10.128], [-12.376, 0.0, 10.363], [-6.188, 0.0, 10.363], [0.0, 0.0, 10.363], [-5.605, 2.097, 11.082], [-8.69, -3.248, 11.076], [-11.796, 2.103, 11.075], [-14.486, -0.55, 11.076], [-8.293, -0.544, 11.081], [-2.123, -0.542, 11.075], [-7.75, 3.792, 11.076], [-10.844, -1.553, 11.077], [-4.664, -1.552, 11.082], [-9.95, 3.183, 11.819], [-13.042, -2.177, 11.845], [-6.843, -2.17, 11.862], [-10.155, 0.512, 11.844], [-3.981, 0.518, 11.859], [-16.343, 0.51, 11.822], [-7.738, 1.654, 11.861], [-10.831, -3.69, 11.82], [-13.928, 1.668, 11.846], [-12.373, 0.003, 12.644], [-6.186, 0.003, 12.692], [-9.279, -5.358, 12.597], [-15.469, -1.788, 12.831], [-9.275, -1.783, 12.832], [-3.096, -1.784, 12.827], [-8.69, 0.32, 13.693], [-2.526, 0.333, 13.699], [-14.898, 0.339, 13.663], [-8.302, 3.008, 13.704], [-11.4, -2.352, 13.663], [-5.208, -2.329, 13.701], [-10.823, 2.019, 13.661], [-4.657, 2.015, 13.7], [-7.729, -3.333, 13.707], [-6.84, 1.447, 14.352], [-9.922, -3.952, 14.221], [-13.037, 1.413, 14.294], [-13.259, -1.278, 14.289], [-7.105, -1.283, 14.354], [-10.182, 4.101, 14.218], [-17.023, -0.148, 14.226], [-10.815, -0.128, 14.288], [-4.607, -0.152, 14.348], [-15.433, -1.66, 15.096], [-9.383, -1.829, 15.098], [-3.006, -1.854, 15.09], [-22.932, 2.288, 16.514], [-19.504, 1.395, 16.775], [-16.834, 0.239, 16.767], [-23.243, 5.252, 16.605], [-20.692, 4.045, 16.621], [-24.706, 0.031, 16.585], [-21.809, -0.216, 16.848], [-19.18, -1.483, 16.756], [-25.945, 2.651, 16.873], [-17.093, 3.05, 16.873], [-23.654, -2.65, 16.527], [-30.186, 1.516, 16.603], [-27.553, 0.44, 16.484], [-23.804, 3.438, 18.947], [-20.982, 2.49, 18.952], [-17.984, 1.664, 19.093], [-15.139, 0.966, 18.944], [-21.596, 5.408, 18.999], [-25.937, 1.126, 19.051], [-23.114, 0.582, 19.039], [-20.157, -0.319, 19.085], [-26.636, 4.156, 19.089], [-28.077, -0.882, 18.944], [-25.0, -1.591, 19.048], [-22.182, -2.418, 18.945], [-28.652, 2.035, 18.929], [-24.918, 4.583, 21.301], [-22.062, 3.759, 21.301], [-19.206, 2.934, 21.301], [-16.35, 2.11, 21.301], [-13.494, 1.285, 21.301], [-27.06, 2.522, 21.301], [-24.204, 1.698, 21.301], [-21.348, 0.873, 21.301], [-18.492, 0.049, 21.301], [-29.202, 0.461, 21.301], [-26.346, -0.364, 21.301], [-23.49, -1.188, 21.301], [-20.634, -2.013, 21.301], [-22.538, 2.11, 23.654], [-19.682, 1.285, 23.654], [-16.826, 0.461, 23.654], [-23.252, 4.996, 23.654], [-20.396, 4.171, 23.654], [-24.68, 0.049, 23.654], [-21.824, -0.776, 23.654], [-18.968, -1.6, 23.654], [-25.394, 2.934, 23.654], [-17.54, 3.347, 23.654], [-23.966, -2.837, 23.654], [-30.392, 1.698, 23.654], [-27.536, 0.873, 23.654]]}, "run_times": ["search of a film's placings with PET-MAD (148 atoms): 84 s on 16 vCPUs (Intel Xeon).", "r²SCAN+rVV10 relaxation of a slab, 5 runs (52 to 148 atoms): 83 to 606 s each on 16 vCPUs (AMD EPYC, Intel Xeon)."]}